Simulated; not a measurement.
{"defect": "interstitial H", "place": "4.7 Å into the 4H-SiC from interface 2, the C face, (000-1), of 4H-SiC under nitrided SiO₂", "stack": "nitrided SiO₂ on the polar faces of 4H-SiC", "series": ["interstitial H in a stack of nitrided SiO₂ on the polar faces of 4H-SiC, by its depth at interface 2, the C face, (000-1), of 4H-SiC under nitrided SiO₂"], "model": "The clean cell has 283 atoms and is 11.1 × 11.1 Å in the plane. It repeats 15 Å of 4H-SiC and 12 Å of amorphous SiO₂, with no vacuum. In the plane the 4H-SiC has r²SCAN's lattice constant (a = 3.078 Å). The film is one small, fully bonded network of about 2.3 g/cm³, which stands in for the glass. It has five N atoms near interface 1, but its band edges and permittivity are taken as the pure oxide's. Interface 1 has six Si–O and five Si–N bonds to the film, with one C adatom on three Si. Interface 2 has three C–Si and three C–O bonds to the film, with eight threefold N atoms in place of C. The cell is one of 48 networks that were annealed by switching bonds under a model of springs, with three H atoms on chosen sorts of site. The learned potential PET-MAD relaxed the lowest, and r²SCAN chose among eight for a low energy, a clean gap, a small field in the channel and a usual density. The cell was aged until 47 anneals and pushes with PET-MAD proposed nothing that r²SCAN put 0.01 eV lower. r²SCAN then relaxed its atoms and its period. A real interface has many local structures, and this is only one.", "method": "Plane-wave PAW DFT in our DFT code, with waves that fade out about a cutoff of 510 eV and end at 561, the one k-point (¼, ¼, ¼) and 0.01 eV of Gaussian smearing. The meta-GGA r²SCAN and the screened hybrid HSE06 each relaxed all the atoms, at a fixed lattice. The learned potential PET-MAD, which knows no charge, relaxed 60 starts near this site and proposed 32 forms. Rough neutral single points, and then the relaxed states' orbitals, suggested which charges could be stable with the Fermi level between about -0.2 and 3.4 eV on HSE06's scale below. No charge past ±4 was tried, nor past ±2 in a cell that differs from the clean one only by an O atom or an added H. r²SCAN relaxed the likeliest forms, and some that were built by rule, with the charge +1, 0 or −1. In each charge that it held, it also relaxed any new form among the lowest two that another learned potential found from those forms and 32 or more distortions. That search had two rounds, whose starts and forms are counted together, repeats included. The second had more and other distortions, and handed up to twice as many forms to r²SCAN. HSE06 relaxed the lowest of them and further starts, with the charge +1, 0 or −1. Each charge's lowest state was then solved again, in every functional, with a free spin and a search for lower electronic states. A charge counts only if it stays at the defect. Its periodic images are removed by this study's own solution of Komsa and Pasquarello's model, with a Gaussian charge and a fitted dipole between layers of calculated permittivity, lined up at the far atoms. As a check, HSE06 relaxed each state again in a cell of twice the area, without that search. A layer's band edges are calculated apart, in the same functional on a k-mesh, and lined up by the potential at its inner atoms. They are the bulk material's, and lack a thin layer's confinement, though a monolayer's are those of the lone sheet. A crystal's have r²SCAN's shift from spin–orbit coupling, which nothing else has, and a glass's lie in the tails of its bands. No energy has vibrations or temperature.", "known_errors": "Against 10 measured levels of dangling bonds at Si and SiC under SiO₂, HSE06 was 0.58 eV off on average (28% of the gap). That failed our check, as it did no better between like cases than predicting no change. On Si its +1/0 levels were on average 0.31 eV too low (28%), and its 0/−1 levels 0.13 eV too high (12%). On SiC those of a C adatom over a second-layer C, which may not be the measured centre, were 2.01 eV too high (62%). On the hollow site, which was tried afterwards, its +1/0 level was 0.43 eV too low (13%), and its 0/−1 level 0.92 eV too high (28%). Against 46 measured levels of main-group defects in bulk crystals, placed in the middle of such stacks' channels, HSE06 gave a value for 43, and was 0.13 eV off on average (7% of the gap). That missed our marks, but beat predicting no change between like cases. Against 24 measured levels of transition metals placed likewise, HSE06 was 0.18 eV off on average (13% of the gap). That passed our check. Against 9 measured levels in insulators, which are less surely assigned, HSE06 gave a value for 7, and was 0.54 eV off on average (8% of the insulator's calculated gap), mostly too low. That missed our marks, but beat predicting no change between like cases. Against 36 measured valence offsets at insulators, HSE06 was 0.73 eV off on average (36% of their size), mostly too low. That missed our marks, but beat predicting no change between like cases. HSE06's isotropic hyperfine couplings were a median of 22% from 9 measured ones. That missed our marks, but beat predicting no change between like cases. A 4×4 k-mesh moved r²SCAN's formation energies of seven defects by up to 0.03 eV (about 1%) in a stack on Si that is 12 Å wide, and a Si vacancy's by 0.18 eV (about 5%) in one of 11 Å. The search for forms had one round unless the method says two, and it can miss a lower one, above all in a glass. After one round, a harder search put some charge over 0.1 eV lower in r²SCAN in 18 of 70 random defects, by 0.55 eV on average (19% of those formation energies) and up to 1.3. After two, a third round did so in 8 of 50 others, by 0.47 eV on average (23% of those formation energies) and up to 1.0. A state with fewer than two unpaired electrons had our DFT code's light search for lower electronic states, and its standard one lowered none of 180 such states. In 139 defects, VASP's r²SCAN levels on the same structures differed by 0.02 eV on average (0.8% of the first layer's HSE06 gap).", "notes": ["In charge −1 the atoms ended in different forms in HSE06 and r²SCAN, so part of their difference is one of structure.", "In charge −1 it lies 7.1 Å into the 4H-SiC from interface 2, the C face, (000-1), of 4H-SiC under nitrided SiO₂."], "conventions": "Edges, levels and orbitals count from each functional's own valence edge of 4H-SiC, where that layer comes nearest to the defect. A formation energy has the Fermi level there, and exchanges atoms with H₂ molecules. Atoms keep their numbers in the clean stack. The near atoms' places count from the defect's centre, with z across the layers. Each is at its periodic image nearest that, so a bond may cross the cell's edge. An IAO charge is an atom's charge in our DFT code's intrinsic atomic orbitals. A distortion includes any shift of whole layers against each other, which so small a cell can exaggerate.", "band_edges_eV": {"HSE06": {"4H-SiC": {"valence": 0.0, "conduction": 3.13}, "amorphous SiO₂": {"valence": -2.32, "conduction": 5.15}}, "HISS": {"4H-SiC": {"valence": 0.0, "conduction": 3.67}, "amorphous SiO₂": {"valence": -2.67, "conduction": 5.87}}, "TASK": {"4H-SiC": {"valence": 0.0, "conduction": 2.96}, "amorphous SiO₂": {"valence": -2.16, "conduction": 6.34}}, "r²SCAN": {"4H-SiC": {"valence": 0.0, "conduction": 2.6}, "amorphous SiO₂": {"valence": -1.89, "conduction": 4.47}}, "G₀W₀ from HSE06, in the bulk crystal, on HSE06's scale, with no like correction to the defect's levels": {"known_error": "G₀W₀'s edges aren't shown to be better than the hybrids'. It has no vertex terms or vibrations, its gap of Si is 1.41 eV, or 26% over the 1.12 measured at room temperature, and a start from r²SCAN made seven crystals' gaps 6 to 15% narrower.", "4H-SiC": {"valence": -0.68, "conduction": 3.01}}}, "lowest held charges as the Fermi level rises through the gap of 4H-SiC": {"HSE06": ["+1", "−1"], "HISS": ["+1", "−1"], "TASK": ["+1", "−1"], "r²SCAN": ["+1", "−1"]}, "charge_transition_levels": [{"charges": "+1/0", "eV": {"HSE06": 2.34, "HISS": 2.73, "TASK": 2.18, "r²SCAN": 1.89}, "against 4H-SiC": {"in the gap": ["HSE06", "HISS", "TASK", "r²SCAN"]}, "in_HSE06": {"both_charges_can_be_the_lowest": false, "mass_weighted_distortion_angstrom_root_u": 1.8, "note": "The two charges differ in their bonds, so the distortion and any relaxation energy include that rebonding, which may have a barrier.", "from the edges of 4H-SiC, eV": {"over_valence": 2.34, "under_conduction": 0.8}, "from the edges of amorphous SiO₂, eV": {"over_valence": 4.66, "under_conduction": 2.81}, "at the fixed atoms of charge 0": {"vertical_level_eV": -0.18, "relaxation_energy_eV": 2.52}, "eV in a cell of twice the area": 2.32}}, {"charges": "+1/−1", "eV": {"HSE06": 1.81, "HISS": 2.15, "TASK": 1.5, "r²SCAN": 1.4}, "against 4H-SiC": {"in the gap": ["HSE06", "HISS", "TASK", "r²SCAN"]}, "in_HSE06": {"both_charges_can_be_the_lowest": true, "mass_weighted_distortion_angstrom_root_u": 4.4, "note": "The two charges differ in their bonds, so the distortion and any relaxation energy include that rebonding, which may have a barrier.", "from the edges of 4H-SiC, eV": {"over_valence": 1.81, "under_conduction": 1.32}, "from the edges of amorphous SiO₂, eV": {"over_valence": 4.14, "under_conduction": 3.34}, "eV in a cell of twice the area": 1.8}}, {"charges": "0/−1", "eV": {"HSE06": 1.29, "HISS": 1.56, "TASK": 0.82, "r²SCAN": 0.91}, "against 4H-SiC": {"in the gap": ["HSE06", "HISS", "TASK", "r²SCAN"]}, "in_HSE06": {"both_charges_can_be_the_lowest": false, "mass_weighted_distortion_angstrom_root_u": 4.1, "note": "The two charges differ in their bonds, so the distortion and any relaxation energy include that rebonding, which may have a barrier.", "from the edges of 4H-SiC, eV": {"over_valence": 1.29, "under_conduction": 1.85}, "from the edges of amorphous SiO₂, eV": {"over_valence": 3.61, "under_conduction": 3.86}, "at the fixed atoms of charge 0": {"vertical_level_eV": 2.0, "relaxation_energy_eV": 0.72}, "at the fixed atoms of charge −1": {"vertical_level_eV": 0.61, "relaxation_energy_eV": 0.68}, "eV in a cell of twice the area": 1.27}}], "U = E(q+1) + E(q−1) − 2E(q), in eV, by q": {"0": {"HSE06": -1.05, "HISS": -1.16, "TASK": -1.36, "r²SCAN": -0.98}}, "charge_states": [{"charge": "+1", "formation_energy_eV": {"HSE06": 0.64, "HISS": 0.42, "r²SCAN": 1.06}, "in_HSE06": {"net_spin_moment_mu_B": 0, "atoms": [{"atom": "H284", "bonds_angstrom": {"C75": 1.112}, "iao_charge": 0.26}], "new_bonds_angstrom": {"C75–H284": 1.11}, "largest_move_of_a_host_atom_angstrom": {"within 5 Å": 0.15, "beyond": 0.04}, "included_correction_for_periodic_images_eV": 0.08, "near_atoms_angstrom": {"H284": [0.42, -0.46, 0.96], "Si49": [-1.71, -0.48, -0.79], "Si55": [0.43, 1.74, -0.78], "Si60": [1.3, -1.23, -0.9], "C75": [1.25, -1.19, 1.04], "C64": [-1.71, -0.49, 1.12], "C70": [0.44, 1.73, 1.12], "C37": [-1.27, 1.24, -1.41], "C44": [-0.43, -1.68, -1.48], "C39": [1.7, 0.52, -1.46], "Si82": [-1.28, 1.25, 1.76], "Si84": [1.78, 0.59, 1.77], "Si89": [-0.54, -1.79, 1.8], "Si57": [-0.87, -3.41, -0.82], "Si50": [-2.56, 2.47, -0.77], "Si46": [3.42, 1.0, -0.79], "C72": [-0.88, -3.45, 1.1]}}, "change of HSE06's formation energy in a cell of twice the area, eV": 0.01, "higher_forms_without_the_electronic_search": {"r²SCAN": [{"eV_higher": 0.03, "net_spin_moment_mu_B": 0, "new_bonds_angstrom": {"C70–H284": 1.11, "Si82–H284": 1.76}}, {"eV_higher": 0.2, "net_spin_moment_mu_B": 0, "new_bonds_angstrom": {"C37–H284": 1.11, "Si49–H284": 1.75, "Si55–H284": 1.77}}]}}, {"charge": "0", "formation_energy_eV": {"HSE06": 2.98, "HISS": 3.15, "r²SCAN": 2.95}, "in_HSE06": {"net_spin_moment_mu_B": 1, "atoms": [{"atom": "H284", "bonds_angstrom": {}, "iao_charge": 0.01}], "largest_move_of_a_host_atom_angstrom": {"within 5 Å": 0.03, "beyond": 0.01}, "hirshfeld_spins": {"H284": 0.27, "Si55": 0.06, "Si49": 0.06, "Si60": 0.06}, "hyperfine_couplings_MHz": [{"atom": "H284", "isotope": "H-1", "isotropic": 1051.1, "principal_values": [1050.3, 1051.1, 1051.9]}, {"atom": "Si60", "isotope": "Si-29", "isotropic": -29.9, "principal_values": [-30.7, -30.4, -28.7]}, {"atom": "C75", "isotope": "C-13", "isotropic": 21.7, "principal_values": [17.2, 17.3, 30.7]}, {"atom": "C44", "isotope": "C-13", "isotropic": 14.8, "principal_values": [9.4, 9.6, 25.4]}], "localised_orbitals": [{"eV": -0.06, "spin": "up", "filling": 1.0, "share_on_the_near_atoms": 0.61, "largest_shares": {"H284": 0.25, "C70": 0.05, "C75": 0.05, "C64": 0.04}}, {"eV": 1.9, "spin": "down", "filling": 0.0, "share_on_the_near_atoms": 0.71, "largest_shares": {"H284": 0.35}}], "included_correction_for_periodic_images_eV": 0.0, "near_atoms_angstrom": {"H284": [0.0, 0.0, 0.0], "Si49": [-1.7, -0.47, -0.78], "Si55": [0.42, 1.72, -0.77], "Si60": [1.27, -1.21, -0.82], "C75": [1.28, -1.23, 1.1], "C64": [-1.72, -0.48, 1.13], "C70": [0.43, 1.74, 1.13], "C44": [-0.44, -1.69, -1.49], "C37": [-1.29, 1.25, -1.43], "C39": [1.71, 0.52, -1.46], "Si89": [-0.43, -1.71, 1.75], "Si84": [1.71, 0.5, 1.74], "Si82": [-1.29, 1.25, 1.76], "Si57": [-0.86, -3.41, -0.8], "Si46": [3.41, 0.99, -0.78], "Si50": [-2.56, 2.48, -0.76], "C72": [-0.87, -3.42, 1.11]}}, "change of HSE06's formation energy in a cell of twice the area, eV": 0.0, "higher_forms_without_the_electronic_search": {"HSE06": [{"eV_higher": 0.1, "net_spin_moment_mu_B": 1, "new_bonds_angstrom": {"Si55–H284": 1.76, "C70–H284": 1.08}, "broken_bonds_angstrom": {"Si55–C70": 2.84}}], "r²SCAN": [{"eV_higher": 0.04, "net_spin_moment_mu_B": 1}, {"eV_higher": 0.1, "net_spin_moment_mu_B": 1}]}}, {"charge": "−1", "formation_energy_eV": {"HSE06": 4.26, "HISS": 4.71, "r²SCAN": 3.86}, "in_HSE06": {"net_spin_moment_mu_B": 0, "atoms": [{"atom": "H284", "bonds_angstrom": {"Si114": 1.792, "Si82": 1.804, "Si83": 1.806, "Si85": 1.82}, "bond_angles_degrees": [108.7, 109.1, 109.5, 109.5, 109.8, 110.1], "iao_charge": -0.31}], "new_bonds_angstrom": {"Si82–H284": 1.8, "Si83–H284": 1.81, "Si85–H284": 1.82, "Si114–H284": 1.79}, "largest_move_of_a_host_atom_angstrom": {"within 5 Å": 0.08, "beyond": 0.03}, "localised_orbitals": [{"eV": 0.79, "spin": "both", "filling": 1.0, "share_on_the_near_atoms": 0.69, "largest_shares": {"H284": 0.27, "C100": 0.05, "C65": 0.05, "C97": 0.05}}], "included_correction_for_periodic_images_eV": 0.07, "near_atoms_angstrom": {"Si49": [-1.71, -0.47, -0.76], "Si55": [0.43, 1.73, -0.77], "Si60": [1.28, -1.22, -0.81], "C70": [0.46, 1.71, 1.09], "C75": [1.28, -1.23, 1.09], "C64": [-1.71, -0.46, 1.13], "C44": [-0.43, -1.67, -1.47], "C37": [-1.28, 1.24, -1.42], "C39": [1.7, 0.51, -1.46], "Si89": [-0.44, -1.69, 1.74], "Si84": [1.71, 0.49, 1.72], "Si82": [-1.26, 1.32, 1.78], "Si57": [-0.86, -3.41, -0.79], "Si46": [3.41, 0.99, -0.77], "Si50": [-2.57, 2.47, -0.77], "C72": [-0.87, -3.41, 1.11], "H284": [-0.86, 2.97, 2.39], "Si85": [0.78, 3.45, 1.77], "Si83": [-2.08, 4.15, 1.78], "Si114": [-0.86, 2.98, 4.18]}}, "change of HSE06's formation energy in a cell of twice the area, eV": -0.02, "higher_forms_without_the_electronic_search": {"r²SCAN": [{"eV_higher": 0.1, "net_spin_moment_mu_B": 0, "new_bonds_angstrom": {"Si50–H284": 1.73, "Si55–H284": 1.77, "Si56–H284": 1.8}}, {"eV_higher": 1.35, "net_spin_moment_mu_B": 0, "new_bonds_angstrom": {"C70–H284": 1.08}, "broken_bonds_angstrom": {"Si55–C70": 2.94}}]}}], "agreement_of_the_functionals": {"formation_energies_of_one_sign": "3 of 3"}, "run_times": ["r²SCAN relaxation in our DFT code, 20 runs (283 to 284 atoms): 42 to 542 s each on 16 vCPUs (AMD EPYC, AMD EPYC 9755, AMD EPYC 9R45, Intel Xeon, Intel Xeon 6975P-C, Intel Xeon Platinum 8259CL).", "search of the defect's forms with the learned potential PET-MAD, 2 runs (284 atoms): 499 to 758 s each on 16 vCPUs (AMD EPYC, Intel Xeon).", "r²SCAN single point with a search for lower states in our DFT code, 4 runs (283 to 284 atoms): 96 to 208 s each on 16 vCPUs (AMD EPYC, Intel Xeon).", "r²SCAN rough single points on the proposed forms in our DFT code, 8 runs (284 atoms): 70 to 229 s each on 16 vCPUs (AMD EPYC, AMD EPYC 9755, AMD EPYC 9R45, Intel Xeon).", "relaxations with a learned potential, and not DFT, 6 runs (284 atoms): 8 to 15 s each on one shared H100.", "HSE06 relaxation in our DFT code, 8 runs (283 to 284 atoms): 186 to 1,112 s each on 16 vCPUs (AMD EPYC, Intel Xeon).", "HSE06 single point with a search for lower states in our DFT code (283 atoms): 34 s on one H100.", "HSE06 single point with a search for lower states in our DFT code, 6 runs (284 atoms): 601 to 1,582 s each on 32 vCPUs (AMD EPYC, AMD EPYC 9755, Intel Xeon).", "HISS single point with a search for lower states in our DFT code, 3 runs (284 atoms): 642 to 1,188 s each on 32 vCPUs (AMD EPYC, Intel Xeon).", "HISS single point with a search for lower states in our DFT code (283 atoms): 56 s on one H200.", "TASK single point with a search for lower states in our DFT code, 4 runs (283 to 284 atoms): 86 to 391 s each on 16 vCPUs (AMD EPYC, Intel Xeon).", "HSE06 relaxation in our DFT code (566 atoms): 36 s on one H200.", "HSE06 relaxation in our DFT code, 3 runs (567 atoms): 28 to 50 s each on one H100."]}